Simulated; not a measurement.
{"formula": "K2Na2IO6", "space_group": "C2/m", "property": "Bader charges", "method": {"name": "r²SCAN, with Bader's analysis of the density", "program": "our DFT code", "known_error": "In our tests on over 100 crystals, our DFT code's and VASP's mean charges of an element differed by 0.01 e in the median, and by about 0.3 e at most, in perchlorates, where our DFT code's match a calculation with all the electrons."}, "notes": ["Sites are numbered by element in the order of the structure's list, and are given only where an element's atoms differ by 0.05 e or more.", "A Bader charge is not an oxidation state: in a salt it's usually smaller, and in an alloy it also counts how the atoms share the space.", "Our own script averages the atoms' charges, and gives any maximum of the density on a bond between two like atoms of a non-metal or metalloid to those atoms.", "The values leave out spin–orbit coupling.", "The remaining notes are on the crystal's structure and ground state.", "r²SCAN can choose the wrong magnetic order, or give one to a crystal that really has none."], "caution": "The crystal's structure or ground state is in some doubt; see the notes after the results.", "values": {"mean_charges_e": {"K": 0.86, "Na": 0.88, "I": 3.64, "O": -1.19}, "charges_of_unlike_sites_e": {"O1": -1.27, "O2": -1.14}, "mean_basin_volumes_Å3": {"K": 19.6, "Na": 8.4, "I": 8.4, "O": 17.2}}, "structure": {"cell": {"a": 5.973, "b": 9.734, "c": 6.426, "beta": 111.51}, "sites": [["K", "4g", 0, 0.1838, 0], ["Na", "4h", 0, 0.3452, 0.5], ["I", "2c", 0, 0, 0.5], ["O", "4i", 0.1895, 0, 0.324], ["O", "8j", 0.1985, 0.1385, 0.6819]], "relaxed_in": "r²SCAN", "starting_structure": "a calculated one from the Alexandria database"}, "ground_state": {"method": "r²SCAN", "program": "our DFT code", "energy_above_hull_meV_per_atom": 80, "magnetic_order": "ferromagnetic", "kind_of_order_is_decided_in_this_method": false}, "notes_on_the_results": {"notes": ["The basins leave out 4% of the cell, where the density is under 0.001 electrons per bohr³.", "The remaining notes are on the crystal's structure and ground state.", "The magnetic order is undecided, since the lowest states are too close to rank with confidence.", "The gap depends on the order: in r²SCAN and on the same k-points, another state, with opposed spins and no net moment, has a gap that is 0.06 eV wider.", "In r²SCAN, a gap as narrow as this crystal's is often half the real one, or less."]}, "run_times": {"this_property": ["Our DFT code, r²SCAN single point with Bader charges (11 atoms, 294 k-points, spin-polarised): 22 s on 16 vCPUs (Intel Xeon)."]}}